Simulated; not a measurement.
{"molecule": "MoMe5", "what": "The cross section and rate for the ionisation of pentamethylmolybdenum by electrons, with its polarisability, in the gas", "formula": "C5H15Mo", "ligands": {"Me": "methyl"}, "about": "Each species is calculated as one molecule in vacuum, in its lowest form found. Molecules are chosen to fill series, and some have never been made.", "series": ["The ions of MMe5, in the gas", "The ions of MoX5, in the gas", "The ions of MoMeₙ, in the gas", "The ions of MoMe₅₋ₙFₙ, in the gas", "The ions of MoMe₅₋ₙClₙ, in the gas"], "method": {"structure": "The lowest form found of the neutral, a doublet, from starts that the learned potential OrbMol-v2 proposed. It was relaxed in ωB97X-D3(BJ), in PySCF.", "cross_section": "The binary-encounter-Bethe (BEB) model of Kim and Rudd (Phys. Rev. A 50, 3954), a formula with no fitted constant, on the binding and kinetic energies of Hartree–Fock orbitals from PySCF 2.15.1. Those are in def2-TZVP. The level with the largest share (86%) of the orbital that ωB97X-D3(BJ)'s ion lacks is moved to ωB97M-V's vertical ionisation energy, as is any that lies above that, and the others keep Hartree–Fock's energies, which are often too deep. The rates depend strongly on those levels, so they're rougher than the peak. It's the total over all the ions that a collision gives, but leaves out excitation followed by autoionisation. Orbitals of like energies are listed together. Atoms beyond Ne have that basis uncontracted, and SBKJC core potentials, after Huo and Kim (Chem. Phys. Lett. 319, 576). Ionisation from those cores is left out.", "on_G₀W₀'s_levels": "The same sum, on ωB97X-D3(BJ)'s orbitals in that basis, with their binding energies from PySCF's G₀W₀ (density-fitted, by analytic continuation), and with no level moved. Each estimates a band of the photoelectron spectrum, without spin–orbit coupling, though beyond about 20 eV a real band often breaks up into satellites. Levels that DFT puts deeper than 40 eV only keep DFT's energies, and are marked so. A level's make-up is Löwdin's, in the free atoms' orbitals. Each spin has levels of its own, which only roughly stand for the ion's multiplets.", "dipole_and_polarisability": "ωB97M-V without its VV10 term, in PySCF, with all electrons in x2c-TZVPPall and diffuse functions. The polarisability is the electronic part alone, from the dipole in small static fields."}, "checks_against_measurements": ["On 1 measured peak cross section of a transition metal's compound, BEB on Hartree–Fock's levels is off by 0.30 Å² (2.0%), but that is too few to judge. BEB on G₀W₀'s levels is off by 9.7%.", "The rates, and the cross sections away from the peak, aren't checked.", "On 23 measured first photoelectron bands of transition metals' compounds (mostly closed shells), G₀W₀ is off by a mean of 0.25 eV (2.6%) and at most 0.7 eV, which passes the limit of 5% that was set beforehand. Their deeper levels aren't checked.", "On 16 measured polarisabilities (of hydrides, halides, three metallocenes and OsO4), ωB97M-V is off by a mean of 0.31 Å³ (3.6%), which passes the limit of 6% that was set beforehand, as do its trends. It had no case like this one, so this counts as unchecked."], "vertical_ionisation_energy_eV": {"ωB97M-V": 7.14, "PBE0-D3(BJ)": 7.06, "r²SCAN-D4": 6.94, "B2GP-PLYP-D3(BJ)": 6.98, "CCSD(T)": 7.11}, "Hartree–Fock_orbitals_[binding_eV,kinetic_eV,electrons]": [[10.2, 53.1, 1, "moved to the ionisation energy"], [10.4, 37.0, 3], [10.4, 40.8, 1], [11.1, 28.4, 1], [11.1, 38.5, 2], [11.8, 35.0, 2], [12.1, 29.3, 1], [13.3, 28.9, 2], [14.3, 26.6, 4], [14.6, 25.8, 6], [15.4, 24.4, 6], [15.9, 22.5, 1], [16.4, 24.7, 1], [24.2, 34.1, 4], [24.8, 33.4, 3], [25.4, 32.3, 3], [49.2, 50.4, 2], [50.4, 50.3, 1], [52.5, 49.9, 3], [81.4, 33.2, 1], [83.6, 32.8, 1], [304.7, 435.9, 10]], "BEB_cross_section_Å²": {"8 eV": 0.0881, "10 eV": 0.297, "12 eV": 0.985, "15 eV": 2.96, "20 eV": 7.86, "30 eV": 14.5, "50 eV": 19.7, "70 eV": 20.7, "100 eV": 20.1, "200 eV": 15.8, "500 eV": 9.19, "1000 eV": 5.55}, "its_peak": {"eV": 72, "Å²": 20.7}, "BEB_rate_coefficient_for_Maxwellian_electrons_m³_per_s": {"kT = 2 eV": {"value": 6.5e-16, "with_the_methods'_highest_and_lowest_ionisation_energies": [6.5e-16, 6.9e-16]}, "kT = 3 eV": {"value": 4.6e-15, "with_the_methods'_highest_and_lowest_ionisation_energies": [4.6e-15, 4.7e-15]}, "kT = 5 eV": {"value": 2.9e-14, "with_the_methods'_highest_and_lowest_ionisation_energies": [2.9e-14, 2.9e-14]}, "kT = 10 eV": {"value": 1.5e-13, "with_the_methods'_highest_and_lowest_ionisation_energies": [1.5e-13, 1.5e-13]}}, "on_G₀W₀'s_levels": {"G₀W₀_levels_[binding_eV,kinetic_eV,electrons,make-up]": [[7.3, 53.9, 1, "86% Mo 4d"], [9.4, 38.8, 4, "57% C 2p, 30% Mo 4d"], [10.0, 39.6, 2, "45% C 2p, 42% Mo 4d"], [10.4, 32.8, 2, "72% C 2p"], [10.8, 32.9, 2, "70% C 2p"], [12.4, 29.6, 2, "56% C 2p, 42% H 1s"], [13.1, 28.3, 2, "56% C 2p, 36% H 1s"], [13.5, 26.4, 8, "58% C 2p, 38% H 1s"], [14.3, 24.9, 6, "57% C 2p, 35% H 1s"], [14.8, 23.2, 2, "57% C 2p, 32% H 1s"], [21.1, 35.2, 4, "51% C 2s, 40% H 1s"], [21.3, 34.1, 2, "51% C 2s, 42% H 1s"], [22.0, 33.0, 4, "52% C 2s, 40% H 1s"], [44.7, 50.1, 3, "97% Mo 4p", "DFT's"], [45.7, 50.0, 3, "97% Mo 4p", "DFT's"], [72.4, 33.2, 2, "94% Mo 4s", "DFT's"], [278.9, 435.5, 10, "99% C 1s", "DFT's"]], "BEB_cross_section_Å²": {"8 eV": 0.069, "10 eV": 0.446, "12 eV": 1.75, "15 eV": 4.67, "20 eV": 10.4, "30 eV": 17.8, "50 eV": 23.2, "70 eV": 24.0, "100 eV": 23.0, "200 eV": 17.8, "500 eV": 10.3, "1000 eV": 6.19}, "its_peak": {"eV": 68, "Å²": 24.0}, "BEB_rate_coefficient_for_Maxwellian_electrons_m³_per_s": {"kT = 2 eV": 9.6e-16, "kT = 3 eV": 6.6e-15, "kT = 5 eV": 3.9e-14, "kT = 10 eV": 1.8e-13}, "agreement": "Its first level, at 7.28 eV, is 2% above ωB97M-V's vertical ionisation energy. Its peak is 16% above that on Hartree–Fock's levels, and its rate at kT = 3 eV is 44% above theirs."}, "in_ωB97M-V": {"dipole_moment_D": 1.39, "mean_polarisability_Å³": 17.7}, "atoms_in_ωB97X-D3(BJ)_Å": "Mo 0.000 0.000 0.000; C -1.699 1.186 -0.025; H -1.425 2.229 0.217; H -2.430 0.827 0.722; H -2.169 1.164 -1.025; C -0.307 -1.960 -0.731; H 0.620 -2.474 -1.028; H -0.854 -2.599 -0.019; H -0.920 -1.829 -1.644; C 1.154 0.128 -1.769; H 1.216 1.206 -2.012; H 0.676 -0.405 -2.608; H 2.183 -0.246 -1.655; C 1.714 0.981 0.767; H 1.385 1.494 1.690; H 2.110 1.727 0.060; H 2.527 0.291 1.042; C 0.270 -1.083 1.799; H 0.591 -0.443 2.637; H 0.977 -1.921 1.703; H -0.724 -1.511 2.029", "run_times": ["ωB97X-D3(BJ) relaxations of a neutral species, with its vibrations, and its single points in four functionals and with spin–orbit coupling, and its ions at that structure, its Hartree–Fock orbitals and its dipole in small fields, in PySCF (21 atoms): 2,075 s on 8 vCPUs (Intel Xeon).", "ωB97X-D3(BJ) single points of a neutral and its cation, with the neutral's Hartree–Fock orbitals and G0W0 levels, in PySCF (21 atoms): 145 s on 8 vCPUs (Intel Xeon)."]}